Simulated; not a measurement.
{"formula": "Al2AmSi2O8", "space_group": "P-3c1", "property": "orbital make-up of the electronic states", "method": {"name": "r²SCAN, with Löwdin's projections of the states", "program": "our DFT code", "known_error": "In our tests on 61 crystals, our DFT code and VASP agreed within 0.05 eV on a centre and 1 point on a share nine times in ten, but another choice of orbitals often changes a share by 10 to 60% of itself, and typically moves a centre by 0.1 eV, or by 0.3 for an early metal's d and 0.7 for a metal's p."}, "notes": ["Our DFT code projects the states on free atoms' orbitals, made orthogonal by Löwdin's method, and our own script averages over energy, so counts and shares are approximate.", "A shell's centre is the mean energy of the middle 80% of its filled states, over all its element's atoms, and its marks are the means around their 10% and 90% points. Its count includes its share of the bonds, so a formally empty shell has one too.", "Energies are from the valence-band top, and states are counted down to −12 eV. A shell may have gaps between its marks, so its centre is a mean and needn't be a level. Weight in a distant band can pull a mark far out, and the centre too.", "In reality the 5f states of Am are much changed by spin–orbit coupling and by correlation, which are left out, so their figures are only a rough guide.", "The shares of the highest filled and the lowest empty state are means over any states that are degenerate with them. Those within 0.3 eV can differ, since a flatter band nearby can outweigh that state.", "The d shell of Am is wide enough to take in part of the neighbours' states, so its weight in the filled states can be too high.", "The remaining notes are on the crystal's structure and ground state.", "Nearly all the compounds of Am from which the hull is built are copies of like elements' compounds, so a missing competing phase is likelier than usual.", "A partly filled 5f shell has several states in r²SCAN, and a calculation can end in one that is up to 0.1 eV per atom above the lowest, with another gap and another ranking of the magnetic orders. In our tests against measurement, r²SCAN bound trivalent americium too weakly, by about 0.8 eV for each Am atom, and tetravalent by 0.4. So it can make americium divalent where it really isn't.", "The ground state's moments on americium are the spins alone, without the orbital moments that spin–orbit coupling brings. In trivalent americium, the usual kind, the orbital moment cancels the spin, so americium may really have no moment.", "r²SCAN puts the filled 5f levels of americium too high and the empty ones too low, so the real gap may be much wider than r²SCAN's, as it was by 1.5 to 2 eV in our tests of three dioxides.", "With spin–orbit coupling a gap in r²SCAN is usually too narrow, so it needn't be nearer the real one than the gap without.", "r²SCAN can choose the wrong magnetic order, or give one to a crystal that really has none."], "caution": "Some of these results are doubtful; see the notes after them.", "structure": {"cell": {"a": 5.22, "c": 15.267}, "sites": [["Al", "4d", "1/3", "2/3", 0.1449], ["Am", "2b", 0, 0, 0], ["Si", "4d", "1/3", "2/3", 0.3603], ["O", "4d", "1/3", "2/3", 0.2564], ["O", "12g", 0.0122, 0.4152, 0.3989]], "relaxed_in": "r²SCAN", "starting_structure": "a guess, made by putting other elements into another crystal's structure, with its cell estimated from like compounds, by learned potentials and a fit to DFT's volumes"}, "values": {"filled_shells": {"Al 3p": {"electrons_per_atom": 0.7, "centre_eV": -8.06, "lower_mark_eV": -10.1, "upper_mark_eV": -5.8}, "Am 6d": {"electrons_per_atom": 0.7, "centre_eV": -7.2, "lower_mark_eV": -9.5, "upper_mark_eV": -5.6}, "Am 5f": {"electrons_per_atom": 7.0, "centre_eV": -0.12, "lower_mark_eV": -0.2, "upper_mark_eV": 0.0}, "Si 3p": {"electrons_per_atom": 0.9, "centre_eV": -8.59, "lower_mark_eV": -9.9, "upper_mark_eV": -6.5}, "O 2p": {"electrons_per_atom": 5.2, "centre_eV": -7.01, "lower_mark_eV": -10.0, "upper_mark_eV": -5.1}}, "shares_within_0.3_eV_of_the_valence_band_top_percent": {"Am 5f": 98, "O 2p": 1}, "shares_within_0.3_eV_of_the_conduction_band_bottom_percent": {"Am 6d": 2, "Al 3p": 2, "O 2p": 2, "Si 3p": 1, "the rest": 93}, "shares_of_the_highest_filled_state_percent": {"Am 5f": 97, "O 2p": 3}, "shares_of_the_lowest_empty_state_percent": {"Am 6d": 2, "the rest": 97}, "other_spins_edge_below_the_valence_band_top_eV": 4.64, "other_spins_edge_above_the_conduction_band_bottom_eV": 0.26, "top_and_bottom_have_opposite_spins": false}, "ground_state": {"method": "r²SCAN", "program": "our DFT code", "energy_above_hull_meV_per_atom": 1, "magnetic_order": "ferromagnetic", "kind_of_order_is_decided_in_this_method": false}, "notes_on_the_results": {"notes": ["What a shell has below the lowest energy that is counted, as in the 2s bands of N, O and F, is left out, so its count can be short. That limit may run through a band here, so the marks and centres of Al 3p may depend on it.", "The rest of the states lies in shells that aren't named, such as most elements' outer s, or in no orbital, as between the atoms. At the conduction-band bottom it is so large that the named shells are a poor description. Most metals' empty p shells aren't projected on, so their neighbours' counts and shares take in part of that weight.", "The remaining notes are on the crystal's structure and ground state.", "The magnetic order is undecided, since the lowest states are too close to rank with confidence.", "The gap depends on the order: in r²SCAN and on the same k-points, another state, with opposed spins and no net moment, has a gap that is 0.11 eV wider."]}, "run_times": {"this_property": ["Our DFT code, r²SCAN single point with density of states (26 atoms, 147 k-points, 576-point k-mesh for the density of states, spin-polarised): 78 s on 16 vCPUs (Intel Xeon)."]}}